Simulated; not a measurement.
{"formula": "GdTiO3", "space_group": "Pnma", "property": "a calculation that gave no result", "of": {"calculation": "a core-hole calculation", "settings": {"element": "Gd", "functional": "hse06"}}, "method": {"name": "a core-hole calculation in HSE06, for the crystal as relaxed in r²SCAN+U (U = 1.4 eV on Ti)", "program": "dft"}, "notes": ["The remaining notes are on the crystal's structure and ground state.", "In our tests on oxides, the gap in r²SCAN with a U missed measured ones by 0.5 eV on average, and was about as often too wide as too narrow.", "r²SCAN+U can choose the wrong magnetic order, or give one to a crystal that really has none."], "caution": "The crystal's structure or ground state is in some doubt; see the notes after the results.", "structure": {"cell": {"a": 5.747, "b": 7.658, "c": 5.39}, "sites": [["Gd", "4c", 0.0733, 0.25, 0.4778], ["Ti", "4a", 0, 0, 0], ["O", "4c", 0.4643, 0.25, 0.6157], ["O", "8d", 0.1921, 0.5551, 0.6933]], "relaxed_in": "r²SCAN+U (U = 1.4 eV on Ti)", "starting_structure": "a calculated one from the Materials Project"}, "ground_state": {"method": "r²SCAN+U", "program": "dft", "energy_above_hull_meV_per_atom": 0, "magnetic_order": "ferrimagnetic"}, "notes_on_the_results": {"notes": ["The DFT code gave no binding energy, since with the hole the supercell's moments or occupations changed by more than it allows for a hole.", "The remaining notes are on the crystal's structure and ground state.", "The lowest calculated mixture of competing phases rests on the fitted energy of Ti, with which that metal's compounds are usually off by 0.1 eV for each of its atoms, and seldom by over 0.3. Alloys and other metal-rich compounds of Ti are left out in r²SCAN+U, and one of them might lower the mixture."]}, "run_times": {"this_calculation": ["HSE06 single point (20 atoms, 32 k-points, spin-polarised): 3.4 min on 16 vCPUs (AMD EPYC).", "PBEsol+U DFPT permittivity and Born charges with their ground state (20 atoms, 144 k-points, spin-polarised): 9.1 min on 16 vCPUs (AMD EPYC).", "pydefect, image-charge correction: 1 s on 4 vCPUs (AMD EPYC).", "HSE06 ΔSCF core-level binding energy from a ground state and a core-hole run, with its final state rejected (80 atoms, 2×2×2 k-mesh, spin-polarised): 5.5 h on 32 vCPUs (Intel Xeon).", "Together these used 178 vCPU-hours."]}}